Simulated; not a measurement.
{"title": "an adsorbed RuI taking I from the terrace, and leaving as RuI₂, on Ru(0001) with 1 I on the cell's terrace", "sort": "a metal adatom's uptake of a ligand, and its desorption", "process": "chemical etching, by neutral molecules or atoms in a vacuum, with no ions, light or solvent", "equation": "*RuI + *I → RuI₂(g)", "notation": "A star marks an atom or group that is bound to the metal, and (g) one molecule in the gas. The adatom is written with every ligand that touches it, whether or not that also touches the terrace.", "surface": "Ru(0001), with one Ru adatom as *RuI, and 1 further I on the terrace in each cell (1.0 per nm²). A learned potential relaxed 240 arrangements, and DFT 3 of the lowest that have just those ligands on the adatom, a further I near it and a whole terrace. The lowest that kept those ligands and the terrace in DFT began the search for paths. But the energies count from a form that r²SCAN+rVV10 puts about 0.06 eV lower. It came from a later check, which compared the minima that DFT had already met with any new ones that a learned potential proposed and DFT relaxed, with the further I at any distance. Another may be lower still.", "series": [{"series": "A metal's adatom takes a ligand from the terrace and desorbs (the element that it takes: I; the atoms of that element that it already has: 1; its other ligands, which are O atoms: 0; the atoms of that element on the cell's terrace: 1)", "what_changes": "the metal and its face", "here": "Ru on Ru(0001)"}, {"series": "A metal's adatom takes a ligand from the terrace and desorbs (the metal and its face: Ru on Ru(0001); the atoms of that element that it already has: 1; its other ligands, which are O atoms: 0; the atoms of that element on the cell's terrace: 1)", "what_changes": "the element that it takes", "here": "I"}, {"series": "A metal's adatom takes a ligand from the terrace and desorbs (the metal and its face: Ru on Ru(0001); the element that it takes: I; its other ligands, which are O atoms: 0; the atoms of that element on the cell's terrace: 1)", "what_changes": "the atoms of that element that it already has", "here": 1}, {"series": "A metal's adatom takes a ligand from the terrace and desorbs (the metal and its face: Ru on Ru(0001); the element that it takes: I; the atoms of that element that it already has: 1; its other ligands, which are O atoms: 0)", "what_changes": "the atoms of that element on the cell's terrace", "here": 1}], "method": {"slab": "The slab was cut from the bulk crystal, with 4 atomic layers. The lowest 2 are held at the bulk's places. For this record DFT relaxed all but the 32 held atoms of the slab's 67 (Ru₆₅I₂), in a periodic cell of 10.79 by 10.79 Å at 120° (1.01 nm²) that is 22.5 Å high.", "dft": "Plane-wave PAW DFT, with a cutoff of 510 eV (around which the plane waves fade out), a 3×3 mesh of k-points shifted from Γ by 0.5 and 0.5 of a step, Gaussian smearing of 0.2 eV and a dipole correction. Each gas is one molecule in a box, at the same cutoff. Structures were converged on r²SCAN+rVV10's own forces, to 0.03 eV/Å unless a doubt says otherwise, by our optimiser, in which a learned potential only chooses the next point. Each energy is then a single point with a search for lower electronic states, magnetic ones included. The values in rev-vdW-DF2 and RPBE are such single points on r²SCAN+rVV10's structures, and not those methods' own minima or saddles. RPBE has no dispersion term, so can put a state that dispersion binds, as it does a large adsorbed molecule, far too high.", "search": "Paths were searched with the potential PET-MAD (PET-MAD-S 1.6, learned from r²SCAN without spin), with D3(BJ) added. From 2 choices of reacting atoms it relaxed 98 poses with the bonds half made, tried to climb from 7 of them to saddles, and drove the bonds from 10 other starts, and found 15 paths, repeats included. The choices were of these sorts: with I pulled along the terrace; with I pulled off the terrace. 3 of the lowest paths were then tried in DFT. Each saddle has a negative curvature in DFT, and was followed down on both sides. A lower path, or another reaction altogether, may exist. Beside those counts, a second search from 25 new starts, with another learned potential, offered DFT one further path. The path from those searches leaves out a move of over 1 Å on the terrace. So a learned potential tried 262 hops, turns and uptakes, in search of a whole route, with any minima that the terrace's symmetry or an exchange of like atoms relates taken as one. DFT sized 3 routes, by a few steps of relaxation at new minima, and across the proposed modes of new saddles. DFT tried and failed to follow 1 route to a sound product. The record gives the best that DFT then followed, with each saddle converged and followed down on both sides, and from intermediate 2 on it's the earlier path. Not every saddle's vibrations were calculated, and at those without, only a few directions were tested for a second negative curvature.", "zero_point_terms": "They are harmonic, from the vibrations of 8 atoms at and around the reacting bonds, with all the others held.", "warnings": "The optimiser's points go through the program's interface for dynamics, which can warn of a trajectory's energy whenever the search jumps to an unrelated structure. A real change of electronic state at a given structure shows against its single point, and is then listed as a doubt."}, "known_errors": ["This sort of step hasn't been checked against measurements. In a related check of 14 measured bonds of H, O, Cl and I atoms to metals, r²SCAN+rVV10 overbound by a mean 12% (28% in the four with a halogen), where RPBE erred by 5%.", "In 25 such steps whose site and path were searched again, from other seeds and harder, the barrier moved by a mean 0.09 eV (16%). It fell by 0.1 to 0.2 eV in four, and rose by 0.1 to 0.5 eV in six. ", "Energies are electronic ones, extrapolated to no smearing, with no zero-point, thermal or entropy terms and no spin–orbit coupling. They hold for this slab and coverage, and the slab's size wasn't varied for this case.", "The adatom stands for one that a step edge, an ion or earlier etching has supplied, and the cost of making it isn't included. Real metals often etch through a thicker reacted layer, or as dimers and trimers, which weren't calculated."], "doubts": ["The leaving molecule has an open shell, for which semilocal DFT without spin–orbit coupling is less sure. That bears only on the energies to the gas.", "Some of these results are doubtful; see the notes after them."], "reacting_bonds": {"mechanism_searched": "The adatom binds one more I, which may also stay bound to the terrace. The path ends at the adsorbed RuI₂, if that has a minimum, and the desorption is then given only as an energy.", "bonds_to_form": ["Ru65–I67"], "bonds_free_to_break_or_stay": ["Ru50–I67", "Ru51–I67", "Ru55–I67"]}, "outcome": "Three saddles were found on the path. The step's largest rise is from the surface before the step to the products apart. The barrier's saddle is that of the approach across the terrace, with the new bond's atoms still 4.2 Å apart. The new bond forms over another saddle than the barrier's, which r²SCAN+rVV10 puts at +0.19 eV from the surface before the step. At the path's end the new ligand is on 2 terrace atoms.", "values": [{"quantity": "barrier", "definition": "The energy of saddle 2 less that of the surface before the step. It's the path's largest rise from a minimum to a later saddle.", "eV": {"r²SCAN+rVV10": 0.22, "rev-vdW-DF2": 0.21, "RPBE": 0.2}, "agreement": "The slab's 2 methods with dispersion span 0.01 eV, or 5% of r²SCAN+rVV10's value.", "zero_point_term_to_add_eV": {"r²SCAN+rVV10": 0.0}}, {"quantity": "reverse barrier", "definition": "The energy of saddle 3 less that of the path's end. It's the largest such rise on the way back from the path's end, from a minimum that has the new bond, and before any clearly lower one that lacks it.", "eV": {"r²SCAN+rVV10": 0.03, "rev-vdW-DF2": 0.06, "RPBE": 0.1}, "agreement": "The slab's 2 methods with dispersion span 0.03 eV.", "zero_point_term_to_add_eV": {"r²SCAN+rVV10": 0.0}}, {"quantity": "largest rise", "definition": "Each method's own largest rise from one state to a later one, between the reactants and the products, among the states that it calculated. In r²SCAN+rVV10 it's from the surface before the step to the products apart.", "eV": {"r²SCAN+rVV10": 6.26, "rev-vdW-DF2": 6.32, "RPBE": 4.22}, "agreement": "The slab's 2 methods with dispersion span 0.06 eV, or 1% of r²SCAN+rVV10's value.", "zero_point_term_to_add_eV": {"r²SCAN+rVV10": -0.04}}, {"quantity": "reaction energy", "definition": "The energy of the products apart less that of the surface before the step. It's negative where the step releases energy. The surface after was relaxed from this path's end, and may not be in its lowest form.", "eV": {"r²SCAN+rVV10": 6.26, "rev-vdW-DF2": 6.32, "RPBE": 4.22}, "agreement": "The slab's 2 methods with dispersion agree on the sign, and span 0.06 eV, or 1% of r²SCAN+rVV10's value. RPBE, without dispersion, has the same sign as r²SCAN+rVV10.", "zero_point_term_to_add_eV": {"r²SCAN+rVV10": -0.04}}, {"quantity": "reaction energy before anything leaves", "definition": "The energy of the path's end less that of the surface before the step. The path's end may not be the adsorbed product's lowest form.", "eV": {"r²SCAN+rVV10": 0.16, "rev-vdW-DF2": 0.08, "RPBE": 0.01}, "agreement": "The slab's 2 methods with dispersion agree on the sign, and span 0.08 eV, or 50% of r²SCAN+rVV10's value.", "zero_point_term_to_add_eV": {"r²SCAN+rVV10": -0.01}}, {"quantity": "desorption energy of what leaves", "definition": "The energy of the products apart less that of the path's end. It includes the surface's relaxation afterwards, and no barrier to it was searched for. The path's end may not be the adsorbed product's lowest form.", "eV": {"r²SCAN+rVV10": 6.1, "rev-vdW-DF2": 6.24, "RPBE": 4.21}, "agreement": "The slab's 2 methods with dispersion agree on the sign, and span 0.14 eV, or 2% of r²SCAN+rVV10's value. RPBE, without dispersion, has the same sign as r²SCAN+rVV10.", "zero_point_term_to_add_eV": {"r²SCAN+rVV10": -0.03}}], "rate_constants": {"about": "log₁₀ of rates in s⁻¹ over one saddle at one site, by harmonic transition-state theory. Each takes its method's energies, and r²SCAN+rVV10's quantum vibrations of the atoms that the zero-point terms cover, with those under 50 cm⁻¹ raised to that. The spread is that of the methods with dispersion. It isn't the whole error, since tunnelling, other paths, anharmonic motion and the other atoms' entropy are left out. None is given where a barrier is too low for the theory, or from a molecule that the method binds by under 3kT. They haven't been checked against measurements, and aren't rates of growth or etching.", "tables": [{"of": "From the surface before the step over saddle 2. The products lie above this saddle, so the whole step can be far slower.", "rates": [{"celsius": 25, "log10_per_second": {"r²SCAN+rVV10": 8.5, "rev-vdW-DF2": 8.7, "RPBE": 8.9}, "spread_in_decades": 0.2}, {"celsius": 250, "log10_per_second": {"r²SCAN+rVV10": 10.2, "rev-vdW-DF2": 10.2, "RPBE": 10.4}, "spread_in_decades": 0.0}, {"celsius": 600, "log10_per_second": {"r²SCAN+rVV10": 11.0, "rev-vdW-DF2": 11.1, "RPBE": 11.1}, "spread_in_decades": 0.1}]}, {"of": "Backwards from the path's end over saddle 3.", "rates": [{"celsius": 25, "log10_per_second": {"r²SCAN+rVV10": null, "rev-vdW-DF2": 11.2, "RPBE": 10.6}}, {"celsius": 250, "log10_per_second": {"r²SCAN+rVV10": null, "rev-vdW-DF2": 11.6, "RPBE": 11.3}}, {"celsius": 600, "log10_per_second": {"r²SCAN+rVV10": null, "rev-vdW-DF2": 11.9, "RPBE": 11.7}}]}]}, "notes": ["A separate search found no form of the adsorbed product that lies more than 0.05 eV below the path's end in r²SCAN+rVV10.", "In rev-vdW-DF2 the atoms' moments differ much from r²SCAN+rVV10's in the surface before the step, saddle 1, saddle 2, intermediate 2, saddle 3 and the path's end.", "In RPBE the atoms' moments differ much from r²SCAN+rVV10's in the surface before the step, saddle 1, saddle 2, intermediate 2, saddle 3 and the path's end."], "states": {"about": "All of these are r²SCAN+rVV10's, unless a key names another method. An atom's number is its place in the cell, and a bonded neighbour is any atom within about 1.3 times the sum of the covalent radii, which at a saddle can be a mere contact. Energies count from the surface before the step, with any arriving gas far away. An imaginary wavenumber is from DFT's curvature along a direction that the optimiser's model gave, so its size is a lower limit. Atoms' moments are Hirshfeld's. Where a molecule has no bound empty level, its LUMO is a state of its box. A d band's centre is taken from 10 eV below the Fermi level to 5 eV above. The dipole is the whole cell's, and is positive where its positive end is on top.", "in_order": [{"state": "the surface before the step", "is": "a minimum", "energy_eV": 0.0, "lengths_Å": {"Ru65–I67": 6.05, "Ru50–I67": 4.74, "Ru51–I67": 2.75, "Ru55–I67": 3.84}, "bonded_neighbours_Å": {"Ru50": "9 Ru at 2.54 to 2.72", "Ru51": "9 Ru at 2.56 to 2.74, I67 2.75", "Ru55": "9 Ru at 2.58 to 2.73", "Ru65": "Ru59 2.36, Ru54 2.39, Ru58 2.52, I66 2.93", "I67": "Ru56 2.70, Ru52 2.74, Ru51 2.75"}, "bader_charges_e": {"Ru50": -0.04, "Ru51": 0.01, "Ru55": -0.03, "Ru65": 0.03, "I67": -0.22}, "moments_muB": {"cell": 1.79, "Ru50": 0.0, "Ru51": -0.01, "Ru55": 0.01, "Ru65": 1.39, "I67": 0.0}, "work_function_eV": 4.34, "d_band_centres_from_the_fermi_level_eV": {"Ru50": -1.72, "Ru51": -1.81, "Ru55": -1.62, "Ru65": -1.57}, "dipole_e_Å": 0.45}, {"state": "the path's start", "is": "a minimum", "energy_eV": 0.0, "lengths_Å": {"Ru65–I67": 6.05, "Ru50–I67": 4.74, "Ru51–I67": 2.75, "Ru55–I67": 3.84}}, {"state": "saddle 1", "is": "a saddle", "energy_eV": 0.17, "lengths_Å": {"Ru65–I67": 5.3, "Ru50–I67": 4.29, "Ru51–I67": 2.7, "Ru55–I67": 3.26}, "angles_deg": {"Ru50–I67–Ru65": 53, "Ru51–I67–Ru65": 85, "Ru55–I67–Ru65": 39}, "imaginary_wavenumber_per_cm": 49, "bonded_neighbours_Å": {"Ru50": "9 Ru at 2.55 to 2.72", "Ru51": "9 Ru at 2.56 to 2.75, I67 2.70", "Ru55": "9 Ru at 2.59 to 2.73", "Ru65": "Ru59 2.37, Ru54 2.39, Ru58 2.49, I66 2.96", "I67": "Ru56 2.67, Ru51 2.70"}, "bader_charges_e": {"Ru50": -0.04, "Ru51": 0.01, "Ru55": 0.0, "Ru65": 0.03, "I67": -0.24}, "moments_muB": {"cell": 1.91, "Ru50": 0.0, "Ru51": -0.01, "Ru55": 0.04, "Ru65": 1.4, "I67": 0.0}, "work_function_eV": 4.39, "dipole_e_Å": 0.43, "other_bonds_since_the_reactants": "Ru52–I67 parted"}, {"state": "intermediate 1", "is": "a minimum", "energy_eV": 0.04, "lengths_Å": {"Ru65–I67": 4.6, "Ru50–I67": 3.91, "Ru51–I67": 2.73, "Ru55–I67": 2.73}, "other_bonds_since_the_reactants": "Ru52–I67 parted"}, {"state": "saddle 2", "is": "a saddle", "energy_eV": 0.22, "lengths_Å": {"Ru65–I67": 4.23, "Ru50–I67": 3.31, "Ru51–I67": 2.69, "Ru55–I67": 2.69}, "angles_deg": {"Ru50–I67–Ru65": 70, "Ru51–I67–Ru65": 110, "Ru55–I67–Ru65": 54}, "imaginary_wavenumber_per_cm": 49, "bonded_neighbours_Å": {"Ru50": "9 Ru at 2.55 to 2.74", "Ru51": "9 Ru at 2.56 to 2.75, I67 2.69", "Ru55": "9 Ru at 2.60 to 2.74, I67 2.69", "Ru65": "Ru59 2.37, Ru54 2.38, Ru58 2.48, I66 2.97", "I67": "Ru55 2.69, Ru51 2.69"}, "bader_charges_e": {"Ru50": 0.0, "Ru51": 0.01, "Ru55": 0.01, "Ru65": 0.04, "I67": -0.25}, "moments_muB": {"cell": 1.76, "Ru50": -0.02, "Ru51": 0.0, "Ru55": 0.06, "Ru65": 1.3, "I67": 0.01}, "work_function_eV": 4.4, "dipole_e_Å": 0.42, "other_bonds_since_the_reactants": "Ru52–I67 and Ru56–I67 parted"}, {"state": "intermediate 2", "is": "a minimum", "energy_eV": 0.05, "lengths_Å": {"Ru65–I67": 3.97, "Ru50–I67": 2.73, "Ru51–I67": 2.74, "Ru55–I67": 2.72}, "bonded_neighbours_Å": {"Ru50": "9 Ru at 2.59 to 2.74, I67 2.73", "Ru51": "9 Ru at 2.56 to 2.76, I67 2.74", "Ru55": "9 Ru at 2.60 to 2.74, I67 2.72", "Ru65": "Ru54 2.36, Ru59 2.36, Ru58 2.51, I66 2.93", "I67": "Ru55 2.72, Ru50 2.73, Ru51 2.74"}, "bader_charges_e": {"Ru50": 0.0, "Ru51": 0.01, "Ru55": 0.01, "Ru65": 0.04, "I67": -0.22}, "moments_muB": {"cell": 1.62, "Ru50": -0.02, "Ru51": 0.0, "Ru55": 0.05, "Ru65": 1.25, "I67": 0.01}, "work_function_eV": 4.35, "dipole_e_Å": 0.45, "other_bonds_since_the_reactants": "Ru52–I67 and Ru56–I67 parted"}, {"state": "saddle 3", "is": "a saddle", "energy_eV": 0.19, "lengths_Å": {"Ru65–I67": 3.14, "Ru50–I67": 2.73, "Ru51–I67": 3.18, "Ru55–I67": 2.69}, "angles_deg": {"Ru50–I67–Ru65": 90, "Ru51–I67–Ru65": 118, "Ru55–I67–Ru65": 65}, "imaginary_wavenumber_per_cm": 47, "bonded_neighbours_Å": {"Ru50": "9 Ru at 2.59 to 2.75, I67 2.73", "Ru51": "9 Ru at 2.56 to 2.75, I67 3.18", "Ru55": "10 Ru at 2.60 to 3.15, I67 2.69", "Ru65": "Ru54 2.34, Ru59 2.37, Ru58 2.71, Ru55 3.15, I66 3.00, I67 3.14", "I67": "Ru55 2.69, Ru50 2.73, Ru65 3.14, Ru51 3.18"}, "bader_charges_e": {"Ru50": -0.01, "Ru51": 0.0, "Ru55": -0.01, "Ru65": 0.1, "I67": -0.25}, "moments_muB": {"cell": 1.58, "Ru50": -0.03, "Ru51": 0.01, "Ru55": 0.04, "Ru65": 1.29, "I67": 0.02}, "work_function_eV": 4.35, "dipole_e_Å": 0.45, "other_bonds_since_the_reactants": "Ru52–I67 and Ru56–I67 parted"}, {"state": "the path's end", "is": "a minimum", "energy_eV": 0.16, "lengths_Å": {"Ru65–I67": 2.77, "Ru50–I67": 2.79, "Ru51–I67": 3.46, "Ru55–I67": 2.71}, "bonded_neighbours_Å": {"Ru50": "9 Ru at 2.61 to 2.74, I67 2.79", "Ru51": "9 Ru at 2.55 to 2.74", "Ru55": "10 Ru at 2.60 to 3.11, I67 2.71", "Ru65": "Ru59 2.39, Ru54 2.39, Ru58 2.85, Ru55 3.11, I66 2.75, I67 2.77", "I67": "Ru55 2.71, Ru65 2.77, Ru50 2.79"}, "bader_charges_e": {"Ru50": -0.02, "Ru51": -0.02, "Ru55": -0.01, "Ru65": 0.1, "I67": -0.22}, "moments_muB": {"cell": 1.54, "Ru50": -0.01, "Ru51": -0.01, "Ru55": 0.05, "Ru65": 1.1, "I67": 0.03}, "work_function_eV": 4.4, "dipole_e_Å": 0.42, "other_bonds_since_the_reactants": "Ru52–I67 and Ru56–I67 parted"}, {"state": "the surface after the step", "is": "a minimum", "bonded_neighbours_Å": {"Ru50": "9 Ru at 2.57 to 2.70", "Ru51": "9 Ru at 2.57 to 2.70", "Ru55": "9 Ru at 2.57 to 2.70"}, "bader_charges_e": {"Ru50": -0.06, "Ru51": -0.06, "Ru55": -0.06}, "work_function_eV": 5.15, "dipole_e_Å": 0.02}, {"state": "the leaving gas", "is": "a molecule of RuI₂", "lengths_Å": {"Ru65–I67": 2.55}, "bonded_neighbours_Å": {"Ru65": "I66 2.55, I67 2.55", "I67": "Ru65 2.55"}, "bader_charges_e": {"Ru65": 0.69, "I67": -0.34}, "moments_muB": {"molecule": 4.0, "Ru65": 3.28, "I66": 0.36, "I67": 0.36}, "homo_lumo_gap_eV": {"r²SCAN+rVV10": 1.21}}]}, "structures": {"about": "Positions in Å of the reacting groups and the atoms that hold them, with the vacuum along +z. The minima and saddles are r²SCAN+rVV10's. The slab is periodic in its plane, so two bonded atoms may be printed a cell apart.", "the path's start": "Ru50 0.01 3.09 12.30; Ru51 -1.32 5.45 12.30; Ru52 8.07 7.80 12.31; Ru54 2.56 3.03 12.36; Ru55 1.38 5.43 12.32; Ru56 0.02 7.80 12.31; Ru58 5.46 3.05 12.35; Ru59 4.03 5.61 12.35; Ru62 8.08 3.10 12.33; Ru63 6.74 5.46 12.31; Ru65 3.89 4.00 14.08; I66 6.77 3.97 14.66; I67 -1.31 7.05 14.54", "saddle 1": "Ru50 0.01 3.08 12.29; Ru51 -1.33 5.44 12.29; Ru52 8.06 7.81 12.30; Ru54 2.56 3.03 12.36; Ru55 1.35 5.44 12.34; Ru56 0.02 7.81 12.31; Ru58 5.46 3.05 12.36; Ru59 4.03 5.60 12.35; Ru62 8.08 3.10 12.33; Ru63 6.74 5.48 12.32; Ru65 3.92 3.99 14.08; I66 6.82 4.01 14.66; I67 -0.65 6.63 14.61", "saddle 2": "Ru50 0.00 3.08 12.31; Ru51 -1.34 5.47 12.29; Ru52 8.07 7.82 12.30; Ru54 2.57 3.02 12.36; Ru55 1.36 5.46 12.33; Ru56 0.00 7.80 12.31; Ru58 5.46 3.05 12.36; Ru59 4.04 5.61 12.35; Ru62 8.07 3.09 12.33; Ru63 6.75 5.48 12.32; Ru65 3.91 3.98 14.06; I66 6.82 4.03 14.66; I67 -0.02 5.44 14.63", "saddle 3": "Ru50 0.00 3.10 12.33; Ru51 -1.34 5.48 12.31; Ru52 8.08 7.81 12.30; Ru54 2.60 3.01 12.32; Ru55 1.37 5.47 12.34; Ru56 -0.01 7.82 12.30; Ru58 5.39 3.08 12.38; Ru59 4.05 5.62 12.33; Ru62 8.06 3.10 12.33; Ru63 6.75 5.49 12.32; Ru65 3.60 4.13 14.12; I66 6.55 4.03 14.62; I67 0.52 4.42 14.66", "the path's end": "Ru50 0.00 3.10 12.35; Ru51 -1.36 5.48 12.30; Ru52 8.08 7.80 12.30; Ru54 2.62 3.02 12.31; Ru55 1.36 5.47 12.34; Ru56 -0.01 7.81 12.30; Ru58 5.39 3.08 12.36; Ru59 4.04 5.60 12.33; Ru62 8.07 3.10 12.32; Ru63 6.75 5.47 12.33; Ru65 3.51 4.20 14.19; I66 6.22 4.16 14.68; I67 0.80 4.31 14.73"}, "notes_on_the_results": {"doubts": ["Another form of this site rearranged as DFT relaxed it, and ended 0.31 eV below the one from which the first paths were sought."]}, "run_times": ["search for an adatom's site with the learned potential PET-MAD and D3(BJ), 2 runs (67 atoms): 271 to 349 s each on 16 vCPUs (Intel Xeon).", "r²SCAN+rVV10 relaxation, with the learned potential PET-MAD choosing the steps, 11 runs (64 to 67 atoms): 269 to 1,919 s each on 16 vCPUs (AMD EPYC 9755, Intel Xeon, Intel Xeon 6975P-C).", "r²SCAN+rVV10 single point, with a search for lower electronic states, 16 runs (64 to 67 atoms): 602 to 2,876 s each on 16 vCPUs (AMD EPYC, AMD EPYC 9755, Intel Xeon).", "r²SCAN+rVV10 relaxations of a molecule in the DFT code, from several shapes and spins (3 atoms): 2,074 s on 8 vCPUs (Intel Xeon).", "search for the step's paths with the learned potential PET-MAD and D3(BJ) (67 atoms): 285 s on 16 vCPUs (AMD EPYC).", "starts for a second search with the learned potential PET-MAD and D3(BJ) (67 atoms): 201 s on 8 vCPUs (AMD EPYC).", "searches for saddles and their ends with a learned potential, and not DFT, 6 runs (67 atoms): 7 to 24 s each on one shared H100.", "single points on a second search's paths with the learned potential PET-MAD and D3(BJ) (67 atoms): 44 s on 4 vCPUs (AMD EPYC).", "r²SCAN+rVV10 search for saddles and their ends in the DFT code, with the learned potential PET-MAD choosing the steps, 3 runs (67 atoms): 3,725 to 25,436 s each on 16 vCPUs (AMD EPYC, AMD EPYC 9755).", "r²SCAN+rVV10 relaxation of a molecule in the DFT code, with the learned potential PET-MAD choosing the steps, 2 runs (3 atoms): 419 to 804 s each on 8 vCPUs (Intel Xeon).", "r²SCAN+rVV10 single point of a molecule in the DFT code, with a search for lower electronic states, 2 runs (3 atoms): 36 to 119 s each on 8 vCPUs (AMD EPYC 9755, Intel Xeon).", "rev-vdW-DF2 single point of a molecule in the DFT code, with a search for lower electronic states (3 atoms): 63 s on 8 vCPUs (Intel Xeon).", "RPBE single point of a molecule in the DFT code, with a search for lower electronic states (3 atoms): 40 s on 8 vCPUs (Intel Xeon).", "rev-vdW-DF2 single point, with a search for lower electronic states, 3 runs (67 atoms): 434 to 629 s each on 16 vCPUs (AMD EPYC 9755).", "RPBE single point, with a search for lower electronic states, 3 runs (67 atoms): 459 to 662 s each on 16 vCPUs (AMD EPYC 9755).", "rev-vdW-DF2 single points on 3 structures in the DFT code, with a search for lower electronic states (67 atoms): 741 s on 16 vCPUs (AMD EPYC).", "RPBE single points on 3 structures in the DFT code, with a search for lower electronic states (67 atoms): 1,114 s on 16 vCPUs (Intel Xeon 6975P-C).", "r²SCAN+rVV10 force constants by finite differences in the DFT code, 6 runs (64 to 67 atoms): 981 to 6,331 s each on 16 vCPUs (AMD EPYC 9755, Intel Xeon, Intel Xeon 6975P-C).", "r²SCAN+rVV10 force constants by finite differences in the DFT code (3 atoms): 125 s on 8 vCPUs (AMD EPYC 9755).", "relaxations with a learned potential, and not DFT (67 atoms): 1 s on one shared H100.", "r²SCAN+rVV10 rough relaxation of a proposed saddle across its mode in the DFT code, with the learned potential PET-MAD choosing the steps, 11 runs (67 atoms): 782 to 1,442 s each on 16 vCPUs (AMD EPYC 9755).", "r²SCAN+rVV10 rough relaxation of a proposed minimum in the DFT code, with the learned potential PET-MAD choosing the steps, 8 runs (67 atoms): 952 to 1,841 s each on 16 vCPUs (AMD EPYC 9755).", "rev-vdW-DF2 single points on 2 structures in the DFT code, with a search for lower electronic states (67 atoms): 870 s on 16 vCPUs (AMD EPYC 9755).", "RPBE single points on 2 structures in the DFT code, with a search for lower electronic states (67 atoms): 812 s on 16 vCPUs (AMD EPYC 9755)."]}